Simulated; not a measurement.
{"formula": "Ba2In2Sn", "space_group": "C2/m", "property": "electric field gradients and quadrupole couplings", "method": {"name": "r²SCAN", "program": "dft", "known_error": "In our tests on 74 crystals, 83 quadrupole couplings of various elements lay typically 10% from the measured ones, and within 25% four times in five, though small ones can be far off."}, "notes": ["The gradients are for atoms at rest. Vzz is the tensor's principal value of largest size. A coupling is the size of eQVzz/h, for the isotope's tabulated quadrupole moment Q (Stone, IAEA, INDC(NDS)-0833, 2021). A site's number counts its element's sites in the structure's order.", "Spin–orbit coupling is left out, which can move the gradients at and beside In and Sn. In our tests it moved some heavy elements' by next to nothing, and Bi's in Bi₂Se₃ by over half."], "caution": "Some of these results are doubtful; see the notes after them.", "values": {"sites": {"Ba1": {"Vzz_1e21_V_per_m2": -3.33, "asymmetry": 0.16, "isotope": "137Ba", "quadrupole_coupling_size_MHz": 19.0, "highest_NQR_line_MHz": 9.55}, "Ba2": {"Vzz_1e21_V_per_m2": 1.59, "asymmetry": 0.19, "isotope": "137Ba", "quadrupole_coupling_size_MHz": 9.06, "highest_NQR_line_MHz": 4.55}, "In1": {"Vzz_1e21_V_per_m2": -5.89, "asymmetry": 0.29, "Vzz_axis": "along c", "isotope": "115In", "quadrupole_coupling_size_MHz": 110, "highest_NQR_line_MHz": 18.2}, "In2": {"Vzz_1e21_V_per_m2": -6.59, "asymmetry": 0.26, "Vzz_axis": "at 68° to its shortest bond (to Sn)", "isotope": "115In", "quadrupole_coupling_size_MHz": 123, "highest_NQR_line_MHz": 20.4}, "Sn": {"Vzz_1e21_V_per_m2": -9.31, "asymmetry": 0.21}}}, "structure": {"cell": {"a": 13.412, "b": 4.813, "c": 12.881, "beta": 114.37}, "sites": [["Ba", "4i", 0.1027, 0, 0.3952], ["Ba", "4i", 0.287, 0, 0.849], ["In", "4i", 0.0585, 0, 0.9322], ["In", "4i", 0.3834, 0, 0.3898], ["Sn", "4i", 0.4419, 0, 0.1907]], "relaxed_in": "r²SCAN", "starting_structure": "a calculated one from the Alexandria database"}, "ground_state": {"method": "r²SCAN", "program": "dft", "energy_above_hull_meV_per_atom": 89, "magnetic_order": "none"}, "notes_on_the_results": {"notes": ["By Löwdin's projections, In1's p orbital along the axis of Vzz holds 0.75 electrons, and the two across it 0.71 each on average; In2's p orbital along the axis of Vzz holds 0.80 electrons, and the two across it 0.69 each on average. These counts move charge from anions to cations, so they compare only between sites with like neighbours, and to about 0.03 electron. In our tests an imbalance of under 0.2 electron followed the gradient poorly.", "At Ba1, Ba2 and Sn, a coarser mesh of k-points may change the gradient by up to a quarter, or by 0.04 × 10²¹ V/m² where it is small."]}, "run_times": {"this_property": ["r²SCAN single point with electric field gradients, 2 runs (10 atoms): 22 s (540 k-points) and 62 s (1,080 k-points) on 16 vCPUs.", "r²SCAN single point (10 atoms, 240 k-points): 13 s on 16 vCPUs (AMD EPYC).", "Together these used 26 vCPU-minutes."]}}